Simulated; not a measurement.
{"formula": "La6Rh4Ag", "space_group": "Cmcm", "property": "relaxed structure and formation energy", "method": {"name": "r²SCAN", "program": "dft", "known_error": "On alloys and other crystals with few anions or none in our tests, it missed measured formation enthalpies by 0.05 eV per atom and volumes by 1.5% on average. Its competing phases and elements may have used any of our builds. Put on one zero, their energies agreed within 0.13 meV per atom in nine of ten, but about one magnetic run in fifty ended in another state."}, "notes": ["A learned potential took the relaxation's first steps, and DFT finished it. No distortion of lower symmetry was looked for, except any that an order of spins or orbitals brings, so the crystal may be unstable against one.", "The hull is built from a list of measured and predicted phases of these elements, in the same method. Most of those were relaxed by a learned potential and then loosely by DFT, which in a few left the potential's cell as it was.", "In our tests the cohesive energies of 22 transition metals missed by 0.4 eV per atom on average, and a compound carries its elements' errors in proportion.", "The states at the Fermi level are averaged over about 0.1 eV.", "A label such as La1 counts that element's sites, in the structure's order.", "The formation energy is relative to double hcp La, fcc Rh and fcc Ag.", "Our list of phases has no other structure of this formula, so none was compared."], "structure": {"cell": {"a": 4.203, "b": 13.851, "c": 21.091}, "sites": [["La", "4a", 0, 0, 0], ["La", "4c", 0, 0.1648, 0.25], ["La", "8f", 0, 0.2678, 0.5847], ["La", "8f", 0, 0.4608, 0.155], ["Rh", "8f", 0, 0.1007, 0.1304], ["Rh", "8f", 0, 0.3634, 0.0451], ["Ag", "4c", 0, 0.8429, 0.25]], "relaxed_in": "r²SCAN", "before_relaxation": {"source": "a calculated one from the Alexandria database", "space_group": "Cmcm", "cell": {"a": 4.218, "b": 13.856, "c": 21.19}, "sites": [["La", "4a", 0, 0, 0], ["La", "4c", 0, 0.1652, 0.25], ["La", "8f", 0, 0.2676, 0.5846], ["La", "8f", 0, 0.4606, 0.1555], ["Rh", "8f", 0, 0.0999, 0.1299], ["Rh", "8f", 0, 0.363, 0.0439], ["Ag", "4c", 0, 0.8441, 0.25]]}}, "values": {"formation_energy_eV_per_atom": -0.634, "energy_above_hull_meV_per_atom": 39, "cohesive_energy_eV_per_atom": 5.02, "band_gap_eV": 0.0, "states_at_fermi_level_per_eV_per_atom": 0.56, "unenhanced_sommerfeld_coefficient_mJ_per_K2_per_mol_of_atoms": 1.32, "density_g_per_cm3": 7.32, "volume_Å3_per_atom": 27.91, "magnetic_order": "none", "dimensions_of_bonding": 3, "is_polar": false, "nearest_neighbours_Å": {"La–Rh": 2.68, "La–Ag": 3.24}, "neighbours": {"La1": "6 Rh (4 at 2.98 and 2 at 3.08 Å) and 4 La at 3.92 Å", "La2": "2 Rh at 2.68 Å (141° apart) and 2 Ag at 3.24 Å", "La3": "5 Rh (2 at 2.90, 2 at 2.94 and 1 at 3.04 Å) and 1 Ag at 3.81 Å", "La4": "3 Rh (1 at 2.68 and 2 at 2.90 Å), 2 Ag at 3.33 Å and 8 La at 3.92 to 4.08 Å", "Rh1 and Rh2": "6 La at 2.68 to 3.08 Å [octahedron, uneven bonds, angles 82 to 96°]", "Ag": "8 La (2 at 3.24, 4 at 3.33 and 2 at 3.81 Å)"}, "lowest_mixture_of_other_formulas": [{"formula": "La4Rh3", "space_group": "I-43d", "share_of_atoms": 0.636, "formation_energy_eV_per_atom": -0.736, "structure_is_from": "the Materials Project"}, {"formula": "La2RhAg", "space_group": "P2_1/m", "share_of_atoms": 0.364, "formation_energy_eV_per_atom": -0.565, "structure_is_by_analogy": true}], "energy_above_that_mixture_meV_per_atom": 39}, "notes_on_the_results": {"notes": ["No lower state came from starting with parallel spins."]}, "run_times": {"relaxation_and_ground_state": ["The learned potential PET-MAD, first guess at the structure, which DFT may not use (22 atoms): 16 s on 4 vCPUs (Intel Xeon).", "r²SCAN single point, 2 runs (22 atoms): 71 s (54 k-points, light settings) and 1.8 min (24 k-points, spin-polarised) on 4 vCPUs (Intel Xeon).", "r²SCAN single point, 3 runs (22 atoms): from 39 s (160 k-points) to 64 s (54 k-points, spin-polarised, light settings) on 16 vCPUs (Intel Xeon), summing to 2.7 min.", "r²SCAN relaxation (22 atoms, 96 k-points, 6 steps): 66 s on 16 vCPUs (Intel Xeon).", "r²SCAN single point with band energies (22 atoms, 80 k-points, bands at 90 k-points): 89 s on 16 vCPUs (Intel Xeon).", "Together these used 98 vCPU-minutes."]}}